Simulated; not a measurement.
{"formula": "Y3SeBr7", "space_group": "P3m1", "property": "electric field gradients and quadrupole couplings", "method": {"name": "r²SCAN+rVV10", "program": "dft", "known_error": "In our tests on 74 crystals, 83 quadrupole couplings of various elements lay typically 10% from the measured ones, and within 25% four times in five, though small ones can be far off."}, "notes": ["The gradients are for atoms at rest. Vzz is the tensor's principal value of largest size. A coupling is the size of eQVzz/h, for the isotope's tabulated quadrupole moment Q (Stone, IAEA, INDC(NDS)-0833, 2021). A site's number counts its element's sites in the structure's order.", "The remaining notes are on the crystal's structure and ground state.", "The gap of a halide in r²SCAN+rVV10 is typically 25 to 35% too narrow, by our tests."], "structure": {"cell": {"a": 8.156, "c": 6.297}, "sites": [["Y", "3d", 0.161, 0.839, 0], ["Se", "1a", 0, 0, 0.2442], ["Br", "1b", "1/3", "2/3", 0.7384], ["Br", "3d", 0.4955, 0.5045, 0.2382], ["Br", "3d", 0.8358, 0.1642, 0.744]], "relaxed_in": "r²SCAN+rVV10", "starting_structure": "a calculated one from the Alexandria database"}, "values": {"sites": {"Y": {"Vzz_1e21_V_per_m2": 1.67, "asymmetry": 0.47}, "Se": {"Vzz_1e21_V_per_m2": 1.11, "asymmetry": 0.0}, "Br1": {"Vzz_1e21_V_per_m2": -2.81, "asymmetry": 0.0, "Vzz_axis": "along c", "isotope": "79Br", "quadrupole_coupling_size_MHz": 21.0, "highest_NQR_line_MHz": 10.5}, "Br2": {"Vzz_1e21_V_per_m2": -11.6, "asymmetry": 0.19, "Vzz_axis": "at 89° to its shortest bond (to Y)", "isotope": "79Br", "quadrupole_coupling_size_MHz": 86.9, "highest_NQR_line_MHz": 43.7}, "Br3": {"Vzz_1e21_V_per_m2": -11.9, "asymmetry": 0.3, "Vzz_axis": "at 90° to its shortest bond (to Y)", "isotope": "79Br", "quadrupole_coupling_size_MHz": 89.0, "highest_NQR_line_MHz": 45.2}}}, "ground_state": {"method": "r²SCAN+rVV10", "program": "dft", "energy_above_hull_meV_per_atom": 26, "magnetic_order": "none"}, "notes_on_the_results": {"notes": ["By Löwdin's projections, Br1's p orbital along the axis of Vzz holds 1.80 electrons, and the two across it 1.79 each on average; Br2's p orbital along the axis of Vzz holds 1.87 electrons, and the two across it 1.77 each on average; Br3's p orbital along the axis of Vzz holds 1.86 electrons, and the two across it 1.77 each on average. These counts move charge from anions to cations, so they compare only between sites with like neighbours, and to about 0.03 electron. In our tests an imbalance of under 0.2 electron followed the gradient poorly."]}, "run_times": {"this_property": ["r²SCAN+rVV10 single point with electric field gradients (11 atoms, 150 k-points): 39 s on 4 vCPUs (Intel Xeon).", "r²SCAN+rVV10 single point (11 atoms, 150 k-points): 50 s on 4 vCPUs (Intel Xeon).", "Together these used 5.9 vCPU-minutes."]}}